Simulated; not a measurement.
{"formula": "Ag6CrF12", "space_group": "R-3", "property": "plasma frequency and Fermi velocity", "method": {"name": "r²SCAN", "program": "The DFT code and BoltzTraP2 26.3.1", "known_error": "In our tests on 28 metals, its plasma frequencies missed the measured ones by 13% in the median and were mostly too high, most of all in the magnets Fe and FeSn, at 1.7 and 2.6 times the measured."}, "notes": ["BoltzTraP2 interpolated the bands from 376 irreducible k-points. The sums over the Fermi surface are at 300 K, without spin–orbit coupling. The plasma frequency is Drude's, unscreened. All electrons are taken to have one mean free path λ, which isn't calculated. Correlations that make electrons heavier are left out.", "These are the figures of the magnetic order that is given, and can change much with that order.", "The remaining notes are on the crystal's structure and ground state.", "Without a U, r²SCAN can turn an insulating oxide or halide with moments into a metal.", "r²SCAN can give a metal moments that are too large, or that the real one lacks, and can choose the wrong order."], "caution": "Some of these results are doubtful; see the notes after them.", "values": {"plasma_frequency_eV": 0.51, "rms_fermi_velocity_1e5_m_per_s": 0.82, "resistivity_times_mean_free_path_1e-16_ohm_m2": 165, "lowest_plasma_frequency_eV": 0.32, "highest_plasma_frequency_eV": 0.59, "resistivity_times_mean_free_path_along_best_axis_1e-16_ohm_m2": 128, "resistivity_times_mean_free_path_along_worst_axis_1e-16_ohm_m2": 385, "spin_polarisation_of_current_percent": 100}, "structure": {"cell": {"a": 9.935, "c": 9.559}, "sites": [["Ag", "18f", 0.0439, 0.2529, 0.6555], ["Cr", "3a", 0, 0, 0], ["F", "18f", 0.02, 0.2286, 0.3974], ["F", "18f", 0.0451, 0.176, 0.8921]], "relaxed_in": "r²SCAN", "starting_structure": "a calculated one from the Alexandria database"}, "ground_state": {"method": "r²SCAN", "program": "dft", "energy_above_hull_meV_per_atom": 0, "magnetic_order": "ferrimagnetic"}, "notes_on_the_results": {"notes": ["The plasma frequency is 0.59 eV in the ab plane and 0.32 along c, with a root mean square of 0.51.", "The resistivity times λ is 128 × 10⁻¹⁶ Ω m² in the ab plane and 385 along c, with a harmonic mean of 165.", "The mean plasma frequency is 0.51 eV for the spin of the positive moments and 0.00 eV for the spin of the negative moments, which add in squares. In these sums the two spins have 0.21 and 0.00 states per eV and atom. With one relaxation time, the current's spin polarisation is 100%, in favour of the spin of the positive moments.", "In this method it has few carriers, whose number rests on a slight overlap of the bands, so these figures are only rough.", "The remaining notes are on the crystal's structure and ground state.", "A non-collinear magnetic order, of which none was calculated, is likely to be lower."]}, "run_times": {"this_property": ["r²SCAN single point with band energies, 5 runs (19 atoms, 432 k-points, spin-polarised): from 34 s (bands at 50 k-points) to 76 s (bands at 376 k-points) on 16 vCPUs (AMD EPYC), summing to 4.8 min.", "BoltzTraP2, band interpolation and Boltzmann transport, 3 runs (19 atoms, 10 bands): from 3 s (50 irreducible k-points) to 4 s (376 irreducible k-points) on 4 vCPUs (AMD EPYC), summing to 11 s.", "Together these used 77 vCPU-minutes."]}}